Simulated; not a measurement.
{"formula": "Am", "space_group": "P6_3/mmc", "property": "orbital make-up of the electronic states", "method": {"name": "r²SCAN, with Löwdin's projections of the states", "program": "our DFT code", "known_error": "In our tests on 61 crystals, our DFT code and VASP agreed within 0.05 eV on a centre and 1 point on a share nine times in ten, but another choice of orbitals often changes a share by 10 to 60% of itself, and typically moves a centre by 0.1 eV, or by 0.3 for an early metal's d and 0.7 for a metal's p."}, "notes": ["Our DFT code projects the states on free atoms' orbitals, made orthogonal by Löwdin's method, and our own script averages over energy, so counts and shares are approximate.", "A shell's centre is the mean energy of the middle 80% of its filled states, over all its element's atoms, and its marks are the means around their 10% and 90% points. Its count includes its share of the bonds, so a formally empty shell has one too.", "Energies are from the Fermi level, and states are counted down to −12 eV, or −17 for Am 6d. A shell may have gaps between its marks, so its centre is a mean and needn't be a level. Weight in a distant band can pull a mark far out, and the centre too.", "In reality the 5f states of Am are much changed by spin–orbit coupling and by correlation, which are left out, so their figures are only a rough guide.", "Densities of states are of both spins, and are converged to about 5%, except beside narrow peaks and in dips. Those at the Fermi level are averaged over about 0.1 eV, so beside a steep edge they take in its tail.", "The rest of the states lies in shells that aren't named, such as most elements' outer s, or in no orbital, as between the atoms. Most metals' empty p shells aren't projected on, so their neighbours' counts and shares take in part of that weight.", "The d shell of Am is wide enough to take in part of the neighbours' states, so its weight in the filled states and at the Fermi level can be too high.", "The remaining notes are on the crystal's structure and ground state.", "A partly filled 5f shell has several states in r²SCAN, and a calculation can end in one that is up to 0.1 eV per atom above the lowest, with another gap and another ranking of the magnetic orders. In our tests, r²SCAN's volumes for metals with moments on americium ran from 4 to 15% too large. In our tests against measurement, r²SCAN bound trivalent americium too weakly, by about 0.8 eV for each Am atom, and tetravalent by 0.4. So it can make americium divalent where it really isn't.", "The ground state's moments on americium are the spins alone, without the orbital moments that spin–orbit coupling brings. In trivalent americium, the usual kind, the orbital moment cancels the spin, so americium may really have no moment.", "DFT can miss strong correlation in the 5f bands of americium, so the real states at the Fermi level may be quite different.", "r²SCAN can give a metal moments that are too large, or that the real one lacks, and can choose the wrong order."], "caution": "The crystal's structure or ground state is in some doubt; see the notes after the results.", "structure": {"cell": {"a": 3.639, "c": 11.775}, "sites": [["Am", "2a", 0, 0, 0], ["Am", "2c", "1/3", "2/3", 0.25]], "relaxed_in": "r²SCAN", "starting_structure": "a measured one from the Crystallography Open Database"}, "values": {"filled_shells": {"Am 6d": {"electrons_per_atom": 1.7, "centre_eV": -1.28, "lower_mark_eV": -2.6, "upper_mark_eV": -0.2}, "Am 5f": {"electrons_per_atom": 6.7, "centre_eV": -0.78, "lower_mark_eV": -1.2, "upper_mark_eV": -0.5}}, "states_at_the_fermi_level_per_eV_per_atom": 1.02, "mean_states_per_eV_per_atom_in_ranges_from_the_fermi_level": {"−1.5 to 0 eV": 5.21, "−0.3 to 0 eV": 1.6, "0 to 0.3 eV": 0.97, "0 to 1.5 eV": 1.15}, "shares_at_the_fermi_level_percent": {"Am 6d": 60, "Am 5f": 33, "the rest": 7}, "states_at_the_fermi_level_per_eV_per_atom_of_its_element": {"Am 6d": 0.61, "Am 5f": 0.33}}, "ground_state": {"method": "r²SCAN", "program": "our DFT code", "energy_above_hull_meV_per_atom": 0, "magnetic_order": "antiferromagnetic"}, "notes_on_the_results": {"notes": ["Within 1.5 eV of the Fermi level the density of states, per eV and atom and averaged over about 0.1 eV, is highest (10.77) at −0.90 eV. It stays above half of that from −1.08 to −0.43 eV. Within 1.5 eV of the Fermi level it is lowest (0.59) at +0.35 eV.", "The remaining notes are on the crystal's structure and ground state.", "Its volume ends 15% larger than in the measured structure from which it began, which is beyond the usual error.", "A non-collinear magnetic order, of which none was calculated, is likely to be lower.", "In its magnetic order, a distortion shifts atoms by up to 0.03 Å, which is averaged out in the structure that is given.", "Spin–orbit coupling takes the ground state's density of states at the Fermi level from 1.02 to 1.58 per eV per atom. So large a change may come from a sharp peak, and is then unreliable."]}, "run_times": {"this_property": ["Our DFT code, r²SCAN single point with density of states (4 atoms, 363 k-points, 2,646-point k-mesh for the density of states, spin-polarised): 49 s on 16 vCPUs (AMD EPYC)."]}}